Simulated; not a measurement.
{"title": "Co-reactant's ligand exchange, on α-cristobalite SiO₂(101) with 4.9 single silanols per nm²: first TaCl₅ binds at O–H and loses Cl as HCl; then H₂O replaces the grafted group's Cl with OH, releasing HCl (twice); and in this step H₂O replaces the grafted group's Cl with OH, releasing HCl", "sort": "co-reactant's ligand exchange", "process": "Steps of this sort occur in a co-reactant's half-cycle of atomic layer deposition. These molecules and this surface are one of many combinations that were calculated for comparison, and need not be a working process.", "equation": "O–TaCl₂(OH)₂* + H₂O → O–TaCl(OH)₃* + HCl", "notation": "A star marks what is bound to the surface. The atoms before a grafted atom count the surface's hydrogens that its ligands have taken, and it may be bonded to more.", "surface": "α-cristobalite SiO₂(101) with 4.9 single silanols per nm², carrying the product of O–H* + TaCl₅ → O–TaCl₄* + HCl, and then of O–TaCl₄* + H₂O → O–TaCl₃(OH)* + HCl, and then of O–TaCl₃(OH)* + H₂O → O–TaCl₂(OH)₂* + HCl. Its Ta atom is bonded to one O and one OH of the face's own", "molecules": ["TaCl₅, tantalum pentachloride", "H₂O, water", "HCl, hydrogen chloride"], "series": [{"series": "on α-cristobalite SiO₂(101) with 4.9 single silanols per nm²: first MCl₅ binds at O–H and loses Cl as HCl; then H₂O replaces the grafted group's Cl with OH, releasing HCl (twice); and in this step H₂O replaces the grafted group's Cl with OH, releasing HCl", "what_changes": "the central atom M", "here": "Ta"}, {"series": "on α-cristobalite SiO₂(101) with 4.9 single silanols per nm²: first TaL₅ binds at O–H and loses L as HL; then H₂O replaces the grafted group's L with OH, releasing HL (twice); and in this step H₂O replaces the grafted group's L with OH, releasing HL", "what_changes": "the ligand L", "here": "Cl"}, {"series": "on α-cristobalite SiO₂(101) with 4.9 single silanols per nm²: H₂O replaces one Cl of grafted TaCl₅ after another", "what_changes": "the number of ligands already replaced", "here": 2}], "method": {"slab": "The slab was cut from the bulk crystal, with two sheets of tetrahedra. Its lowest layers are held at the bulk's places, and their cut bonds are capped with H. Its top was annealed with the learned potential PET-MAD-S 1.6, and r²SCAN+rVV10 then chose among several forms. The cell has r²SCAN+rVV10's own lattice constants. For this record DFT relaxed all but the 40 held atoms of the slab's 118 (TaSi₃₂H₁₇O₆₆Cl₂), in a periodic cell of 12.86 by 12.86 Å at 99° (1.63 nm²) that is 25 Å high. Any DFT that went into making the slab beforehand, as for its lattice constants, was done in our DFT code, another plane-wave PAW code.", "dft": "Plane-wave PAW DFT in VASP 6.6.1, with a cutoff of 500 eV, the Γ point alone, Gaussian smearing of 0.01 eV and a dipole correction. Each gas is one molecule in a box, at the same cutoff. The PAW datasets are VASP's Cl_h, H_GW, O_GW_new, Si and Ta_sv_GW, whose projectors are applied in real space on slabs. Structures were converged on r²SCAN+rVV10's own forces, to 0.03 eV/Å unless a doubt says otherwise, by our optimiser, in which a learned potential only chooses the next point. Each energy is then a single point from a fresh start, with its total moment held at a whole number. Where a closed shell on a slab had orbitals that polarise easily, or a narrow gap, a start with opposed moments was tried too, and a triplet if that won, if the gap was narrow or, in r²SCAN+rVV10, if one atom had filled and empty levels close together. A molecule with a small gap was tried at other total moments. Other methods began from r²SCAN+rVV10's moments, and on a slab kept an open shell's total. The lowest state is given, and that search can miss a lower one. The values in HSE06-D3(BJ), rev-vdW-DF2 and RPBE are such single points on r²SCAN+rVV10's structures, and not those methods' own minima or saddles. RPBE has no dispersion term, so can put a state that dispersion binds, as it does a large adsorbed molecule, far too high. Short launches in RPBE start each run, seed its spins, and print the charges of r²SCAN+rVV10's orbitals, which they then hold still. Their energies and forces, of which VASP can warn, aren't used.", "search": "Paths were searched with the potential PET-MAD (PET-MAD-S 1.6, learned from r²SCAN without spin), with D3(BJ) added. From 3 choices of reacting atoms it relaxed 288 poses with the bonds half made, tried to climb from 39 of them to saddles, and drove the bonds from 20 other starts, and found 29 paths, repeats included. The choices were of these sorts: at the grafted Ta, with the molecule's hydrogen going straight to the Cl; at the grafted Ta, with the molecule's proton passed on by an OH bonded to one Si and one Ta. A second learned potential made 190 further searches for saddles and relaxed 200 poses of the adsorbed gas. 6 of the lowest paths were then tried in DFT. The record gives one that runs downhill from the gas if there is one, and otherwise the lowest, preferring those without side reactions. Each saddle has a negative curvature in DFT, and was followed down on both sides. A lower path, or another reaction altogether, may exist. Any barrier between the gas and the path's start wasn't searched for in DFT.", "clusters": "A value “on a cluster” is the slab's in HSE06-D3(BJ), plus the named method's less HSE06-D3(BJ)'s on H9Cl2O5SiTa, which is cut from each structure around the reacting atoms, with H on its 4 cut bonds. A gas is its own cluster. Those runs are PySCF's, all-electron and scalar-relativistic (X2C), with density fitting and no counterpoise correction. The functionals are in x2c-TZVPPall with added diffuse functions, and the VV10 and rVV10 terms are evaluated on densities that were converged without them. Whatever the cluster leaves out, such as most of a molecule's binding by dispersion, stays the hybrid's. As a test of the cut, the change from r²SCAN+rVV10 to HSE06-D3(BJ) in the barrier differs by 0.04 eV between cluster and slab, or 4% of that value. In six other cases, ωB97M-V's values on a cluster lay a mean 0.07 eV (6%) from its values on the whole slab in our DFT code, mostly binding more, and 0.19 eV (25%) for one adsorption.", "zero_point_terms": "They are harmonic, from the vibrations of 13 atoms at and around the reacting bonds, with all the others held. Each is for r²SCAN+rVV10's own states, and needn't suit a method whose value is between others. DFT's are from central differences of 0.03 Å, which soften the turning of an X–H, so that a free H₂'s or HF's reads up to about 200i cm⁻¹. "}, "known_errors": ["This sort of step missed our check against measurements. Against 4 measured apparent activation energies, of silanes with silica's OH and of water with Al–CH₃, with zero-point terms added, r²SCAN+rVV10 was off by 0.27 eV on average (31% of their mean size), and too low in 2. On the same structures the error was 0.26 eV (30%) in HSE06-D3(BJ), 0.28 eV (33%) in rev-vdW-DF2, 0.48 eV (56%) in RPBE. Of 5 differences over 0.3 eV between those cases, r²SCAN+rVV10 had the right sign in 3, and was off by 0.45 eV (55%) on average. One reference was measured in supercritical CO₂, and one is our slope through two measured rates. No barrier of a metal precursor, or on a nitride, was checked. As a rough test of energies, one molecule's ligand exchanges in r²SCAN+rVV10 released this share of a whole cycle's measured heat, which includes the film's condensation: 72% for Al₂O₃. These checks, and any counts of repeated searches, are from calculations in our DFT code, another code. On our DFT code's structures for 81 cases, VASP's barriers and energies differed from that code's by a mean 0.016 eV in r²SCAN+rVV10 (1.4% of their mean size), by 0.009 eV or less in HSE06-D3(BJ) and RPBE (under 1%), and by 0.031 eV in rev-vdW-DF2 (3%). In the 38 quickest of 64 cases that were repeated whole, r²SCAN+rVV10's values differed by a median 0.013 eV (1%). But three of those searches ended with another path or site, and had values up to fourfold, or 1.5 eV, apart.", "In 97 random steps of this kind, searched with one potential, a second search with twice the tries found a path more than 0.1 eV lower, or one with no barrier, in 16, where barriers averaged 0.9 eV. Three slower ones hadn't ended, and neither search can find a mechanism that wasn't among its routes.", "In our DFT code, a finer k-mesh moved barriers and reaction energies by under 0.01 eV on average (under 1%), and by 0.17 eV at most.", "Energies are electronic ones, extrapolated to no smearing, with no zero-point, thermal or entropy terms and no spin–orbit coupling. They hold for this slab and coverage, and the slab's size wasn't varied for this case."], "doubts": ["Some of these results are doubtful; see the notes after them."], "reacting_bonds": {"site_and_mechanism": "at the grafted Ta, with the molecule's hydrogen going straight to the Cl", "bonds_to_form": ["H120–Cl111", "Ta110–O119"], "bonds_to_break": ["O119–H120"], "bonds_free_to_break_or_stay": ["Ta110–Cl111"]}, "outcome": "One saddle was found on the path. The path's largest rise is from the adsorbed complex to the products apart.", "values": [{"quantity": "barrier", "definition": "The energy of the saddle less that of the adsorbed complex. The path itself starts 0.13 eV above the latter, and no barrier between those two was calculated.", "eV": {"r²SCAN+rVV10": 0.93, "HSE06-D3(BJ)": 0.85, "rev-vdW-DF2": 0.86, "RPBE": 0.47, "ωB97M-V on a cluster": 0.94}, "agreement": "The slab's 3 methods with dispersion span 0.08 eV, or 9% of r²SCAN+rVV10's value.", "zero_point_term_to_add_eV": {"r²SCAN+rVV10": -0.14}}, {"quantity": "saddle's energy from the gas", "definition": "The energy of the saddle less that of the reactants apart. It's negative where the saddle lies below the gas's level.", "eV": {"r²SCAN+rVV10": 0.06, "HSE06-D3(BJ)": 0.04, "rev-vdW-DF2": 0.07, "RPBE": 0.13, "ωB97M-V on a cluster": 0.12}, "agreement": "The slab's 3 methods with dispersion agree on the sign, and span 0.03 eV. RPBE, without dispersion, has the same sign as r²SCAN+rVV10.", "zero_point_term_to_add_eV": {"r²SCAN+rVV10": -0.02}}, {"quantity": "reverse barrier", "definition": "The energy of the saddle less that of the path's end.", "eV": {"r²SCAN+rVV10": 0.03, "HSE06-D3(BJ)": 0.04, "rev-vdW-DF2": 0.03, "RPBE": 0.01, "ωB97M-V on a cluster": 0.04}, "agreement": "The slab's 3 methods with dispersion span 0.01 eV.", "zero_point_term_to_add_eV": {"r²SCAN+rVV10": 0.0}}, {"quantity": "largest rise", "definition": "Each method's own largest rise from one state to a later one, between the reactants and the products, among the states that it calculated. In r²SCAN+rVV10 it's from the adsorbed complex to the products apart.", "eV": {"r²SCAN+rVV10": 1.48, "HSE06-D3(BJ)": 1.37, "rev-vdW-DF2": 1.37, "RPBE": 0.64, "ωB97M-V on a cluster": 1.38}, "agreement": "The slab's 3 methods with dispersion span 0.11 eV, or 7% of r²SCAN+rVV10's value.", "zero_point_term_to_add_eV": {"r²SCAN+rVV10": -0.19}}, {"quantity": "adsorption energy", "definition": "The energy of the adsorbed complex less that of the reactants apart. It's negative where the gas binds, before it reacts. Only places near the reacting sites were searched.", "eV": {"r²SCAN+rVV10": -0.88, "HSE06-D3(BJ)": -0.81, "rev-vdW-DF2": -0.79, "RPBE": -0.34, "ωB97M-V on a cluster": -0.81}, "agreement": "The slab's 3 methods with dispersion agree on the sign, and span 0.09 eV, or 10% of r²SCAN+rVV10's value. RPBE, without dispersion, has the same sign as r²SCAN+rVV10.", "zero_point_term_to_add_eV": {"r²SCAN+rVV10": 0.12}}, {"quantity": "reaction energy", "definition": "The energy of the products apart less that of the reactants apart. It's negative where the step releases energy. The surface after was relaxed from this path's end, and may not be in its lowest form.", "eV": {"r²SCAN+rVV10": 0.6, "HSE06-D3(BJ)": 0.56, "rev-vdW-DF2": 0.59, "RPBE": 0.3, "ωB97M-V on a cluster": 0.57}, "agreement": "The slab's 3 methods with dispersion agree on the sign, and span 0.04 eV, or 7% of r²SCAN+rVV10's value. RPBE, without dispersion, has the same sign as r²SCAN+rVV10.", "zero_point_term_to_add_eV": {"r²SCAN+rVV10": -0.07}}, {"quantity": "reaction energy to the lowest product found", "definition": "The same equation's energy, to the lowest product of a separate search over sites and conformers, which a learned potential proposed and DFT relaxed. No path to that product was calculated. This case's series take this value. Its route or site, before it relaxed: at the grafted Ta, with the molecule's hydrogen going straight to the Cl. In it Ta110 is bonded to O116, O119, O98, O113, Cl112 and O103; O119 is bonded to H121 and Ta110.", "eV": {"r²SCAN+rVV10": 0.12, "HSE06-D3(BJ)": 0.17, "rev-vdW-DF2": 0.12, "RPBE": 0.12}, "agreement": "The slab's 3 methods with dispersion agree on the sign, and span 0.05 eV, or 42% of r²SCAN+rVV10's value. RPBE, without dispersion, has the same sign as r²SCAN+rVV10."}, {"quantity": "reaction energy before anything leaves", "definition": "The energy of the path's end less that of the reactants apart.", "eV": {"r²SCAN+rVV10": 0.03, "HSE06-D3(BJ)": 0.0, "rev-vdW-DF2": 0.04, "RPBE": 0.13, "ωB97M-V on a cluster": 0.08}, "agreement": "The slab's 3 methods with dispersion span 0.04 eV.", "zero_point_term_to_add_eV": {"r²SCAN+rVV10": -0.02}}, {"quantity": "desorption energy of what leaves", "definition": "The energy of the products apart less that of the path's end. It includes the surface's relaxation afterwards, and no barrier to it was searched for.", "eV": {"r²SCAN+rVV10": 0.57, "HSE06-D3(BJ)": 0.56, "rev-vdW-DF2": 0.55, "RPBE": 0.17, "ωB97M-V on a cluster": 0.49}, "agreement": "The slab's 3 methods with dispersion agree on the sign, and span 0.02 eV, or 4% of r²SCAN+rVV10's value. RPBE, without dispersion, has the same sign as r²SCAN+rVV10.", "zero_point_term_to_add_eV": {"r²SCAN+rVV10": -0.05}}], "rate_constants": {"about": "log₁₀ of rates in s⁻¹ over one saddle at one site, by harmonic transition-state theory. Each takes its method's energies, and r²SCAN+rVV10's quantum vibrations of the atoms that the zero-point terms cover, with those under 50 cm⁻¹ raised to that. The spread is that of the methods with dispersion. It isn't the whole error, since tunnelling, other paths, anharmonic motion and the other atoms' entropy are left out. None is given where a barrier is too low for the theory, or from a molecule that the method binds by under 3kT. They haven't been checked against measurements, and aren't rates of growth or etching.", "tables": [{"of": "From the gas over the saddle. It's for a free site and an ideal gas at 1 Torr, and holds while adsorbed molecules mostly desorb again. None is given where they would mostly fill the site. The products lie above this saddle, so the whole step can be far slower.", "rates": [{"celsius": 100, "log10_per_second": {"r²SCAN+rVV10": 1.9, "HSE06-D3(BJ)": 2.2, "rev-vdW-DF2": 1.7, "RPBE": 0.9, "ωB97M-V on a cluster": 1.0}, "spread_in_decades": 1.2}, {"celsius": 200, "log10_per_second": {"r²SCAN+rVV10": 2.0, "HSE06-D3(BJ)": 2.2, "rev-vdW-DF2": 1.8, "RPBE": 1.1, "ωB97M-V on a cluster": 1.2}, "spread_in_decades": 1.0}, {"celsius": 300, "log10_per_second": {"r²SCAN+rVV10": 2.0, "HSE06-D3(BJ)": 2.2, "rev-vdW-DF2": 1.9, "RPBE": 1.3, "ωB97M-V on a cluster": 1.4}, "spread_in_decades": 0.8}, {"celsius": 400, "log10_per_second": {"r²SCAN+rVV10": 2.0, "HSE06-D3(BJ)": 2.2, "rev-vdW-DF2": 1.9, "RPBE": 1.5, "ωB97M-V on a cluster": 1.5}, "spread_in_decades": 0.7}]}, {"of": "From the adsorbed complex over the saddle. The molecule can desorb instead, so this doesn't rank gases by how readily they react. The products lie above this saddle, so the whole step can be far slower.", "rates": [{"celsius": 100, "log10_per_second": {"r²SCAN+rVV10": 2.2, "HSE06-D3(BJ)": 3.4, "rev-vdW-DF2": 3.2, "RPBE": 8.4, "ωB97M-V on a cluster": 2.1}, "spread_in_decades": 1.3}, {"celsius": 200, "log10_per_second": {"r²SCAN+rVV10": 4.5, "HSE06-D3(BJ)": 5.4, "rev-vdW-DF2": 5.3, "RPBE": 9.4, "ωB97M-V on a cluster": 4.4}, "spread_in_decades": 1.0}, {"celsius": 300, "log10_per_second": {"r²SCAN+rVV10": 6.0, "HSE06-D3(BJ)": 6.8, "rev-vdW-DF2": 6.7, "RPBE": 10.0, "ωB97M-V on a cluster": 5.9}, "spread_in_decades": 0.9}, {"celsius": 400, "log10_per_second": {"r²SCAN+rVV10": 7.1, "HSE06-D3(BJ)": 7.7, "rev-vdW-DF2": 7.6, "RPBE": 10.5, "ωB97M-V on a cluster": 7.0}, "spread_in_decades": 0.7}]}, {"of": "Backwards from the path's end over the saddle. The molecule can desorb instead, so this doesn't rank gases by how readily they react.", "rates": [{"celsius": 100, "log10_per_second": {"r²SCAN+rVV10": null, "HSE06-D3(BJ)": 11.6, "rev-vdW-DF2": 11.6, "RPBE": null, "ωB97M-V on a cluster": 11.5}}, {"celsius": 200, "log10_per_second": {"r²SCAN+rVV10": null, "HSE06-D3(BJ)": 11.7, "rev-vdW-DF2": 11.7, "RPBE": null, "ωB97M-V on a cluster": 11.6}}, {"celsius": 300, "log10_per_second": {"r²SCAN+rVV10": null, "HSE06-D3(BJ)": 11.7, "rev-vdW-DF2": 11.8, "RPBE": null, "ωB97M-V on a cluster": 11.7}}, {"celsius": 400, "log10_per_second": {"r²SCAN+rVV10": null, "HSE06-D3(BJ)": 11.8, "rev-vdW-DF2": 11.8, "RPBE": null, "ωB97M-V on a cluster": 11.7}}]}]}, "notes": ["HSE06-D3(BJ)'s exact exchange is on VASP's coarser grid (PRECFOCK = Fast). "], "states": {"about": "All of these are r²SCAN+rVV10's, unless a key names another method. An atom's number is its place in the cell, and a bonded neighbour is any atom within about 1.3 times the sum of the covalent radii, which at a saddle can be a mere contact. Energies count from the surface before the step, with any arriving gas far away. An imaginary wavenumber is from DFT's curvature along a direction that the optimiser's model gave, so its size is roughly a lower limit. Stiff vibrations are the harmonic ones above 1300 cm⁻¹, of the atoms around the reacting bonds alone. A slab's gap and edges are those of the whole thin slab at its k-points, surface states and underside included, so they aren't the material's own. Where a molecule has no bound empty level, its LUMO is a state of its box. The dipole is the whole cell's, and is positive where its positive end is on top. Bader's charges are from VASP's smooth valence density, in basins that critic2 found, and in tests lay up to 0.23 e from those of our DFT code (about 6% of Si's, and 10% of H's). ", "in_order": [{"state": "the surface before the step", "is": "a minimum", "lengths_Å": {"Ta110–Cl111": 2.27}, "stiff_vibrations_per_cm": [3386, 3707, 3798], "bonded_neighbours_Å": {"Ta110": "O116 1.85, O98 1.92, O113 1.97, O103 2.46, Cl111 2.27, Cl112 2.41", "Cl111": "Ta110 2.27"}, "bader_charges_e": {"Ta110": 2.84, "Cl111": -0.52}, "gap_eV": {"r²SCAN+rVV10": 4.36, "HSE06-D3(BJ)": 5.36}, "band_edges_from_the_vacuum_eV": {"r²SCAN+rVV10": {"highest_filled": -7.83, "lowest_empty": -3.48}, "HSE06-D3(BJ)": {"highest_filled": -8.53, "lowest_empty": -3.17}}, "dipole_e_Å": -0.41}, {"state": "the arriving gas", "is": "a molecule of H₂O", "lengths_Å": {"O119–H120": 0.96}, "stiff_vibrations_per_cm": [1629, 3778, 3882], "bonded_neighbours_Å": {"O119": "H120 0.96, H121 0.96", "H120": "O119 0.96"}, "bader_charges_e": {"O119": -1.25, "H120": 0.62}, "homo_lumo_gap_eV": {"r²SCAN+rVV10": 7.19, "HSE06-D3(BJ)": 7.95}}, {"state": "the adsorbed complex", "is": "a minimum off the path, the lowest that was found with the gas whole, which may lie at another site", "energy_eV": -0.88, "lengths_Å": {"O119–H120": 0.97, "O119–H114": 1.73, "O119–H117": 1.75}, "stiff_vibrations_per_cm": [1584, 3273, 3307, 3589, 3719, 3809], "bonded_neighbours_Å": {"H114": "O103 0.99", "H117": "O97 0.98", "O119": "H120 0.97, H121 0.97", "H120": "O119 0.97"}, "bader_charges_e": {"H114": 0.68, "H117": 0.72, "O119": -1.34, "H120": 0.69, "sum over the atoms from the gas": 0.03}, "gap_eV": {"r²SCAN+rVV10": 4.44, "HSE06-D3(BJ)": 5.43}, "dipole_e_Å": -0.3}, {"state": "the path's start", "is": "a minimum", "energy_eV": -0.75, "lengths_Å": {"H120–Cl111": 3.13, "Ta110–O119": 2.28, "O119–H120": 0.97, "Ta110–Cl111": 2.51}, "other_bonds_since_the_reactants": "O103–Ta110 parted"}, {"state": "the saddle", "is": "a saddle", "energy_eV": 0.06, "lengths_Å": {"H120–Cl111": 1.37, "Ta110–O119": 1.97, "O119–H120": 1.52, "Ta110–Cl111": 4.25}, "angles_deg": {"O119–H120–Cl111": 169, "Ta110–Cl111–H120": 24, "H120–O119–Ta110": 121, "Cl111–Ta110–O119": 35}, "stiff_vibrations_per_cm": [1815, 3363, 3485, 3708, 3755], "bonded_neighbours_Å": {"Ta110": "O116 1.84, O113 1.89, O98 1.93, O119 1.97, Cl112 2.37", "Cl111": "H120 1.37", "O119": "H121 0.97, Ta110 1.97", "H120": "Cl111 1.37"}, "bader_charges_e": {"Ta110": 2.9, "Cl111": -0.51, "O119": -1.25, "H120": 0.46}, "gap_eV": {"r²SCAN+rVV10": 4.66, "HSE06-D3(BJ)": 5.68}, "dipole_e_Å": -0.36, "other_bonds_since_the_reactants": "O103–Ta110 parted"}, {"state": "the path's end", "is": "a minimum", "energy_eV": 0.03, "lengths_Å": {"H120–Cl111": 1.36, "Ta110–O119": 1.97, "O119–H120": 1.56, "Ta110–Cl111": 4.52}, "stiff_vibrations_per_cm": [1974, 3398, 3478, 3710, 3767], "bonded_neighbours_Å": {"Ta110": "O116 1.84, O113 1.89, O98 1.93, O119 1.97, Cl112 2.37", "Cl111": "H120 1.36", "O119": "H121 0.97, Ta110 1.97", "H120": "Cl111 1.36"}, "bader_charges_e": {"Ta110": 2.9, "Cl111": -0.48, "O119": -1.25, "H120": 0.44}, "gap_eV": {"r²SCAN+rVV10": 4.68, "HSE06-D3(BJ)": 5.69}, "dipole_e_Å": -0.33, "other_bonds_since_the_reactants": "O103–Ta110 parted"}, {"state": "the surface after the step", "is": "a minimum", "lengths_Å": {"Ta110–O119": 1.91}, "stiff_vibrations_per_cm": [3478, 3526, 3553, 3811], "bonded_neighbours_Å": {"Ta110": "O116 1.85, O119 1.91, O113 1.91, O98 1.94, Cl112 2.37", "O119": "H121 0.96, Ta110 1.91"}, "bader_charges_e": {"Ta110": 2.9, "O119": -1.23}, "gap_eV": {"r²SCAN+rVV10": 4.72, "HSE06-D3(BJ)": 5.73}, "band_edges_from_the_vacuum_eV": {"r²SCAN+rVV10": {"highest_filled": -7.63, "lowest_empty": -2.91}, "HSE06-D3(BJ)": {"highest_filled": -8.33, "lowest_empty": -2.6}}, "dipole_e_Å": -0.28, "other_bonds_since_the_reactants": "O103–Ta110 parted"}, {"state": "the leaving gas", "is": "a molecule of HCl", "lengths_Å": {"H120–Cl111": 1.28}, "stiff_vibrations_per_cm": [2975], "bonded_neighbours_Å": {"Cl111": "H120 1.28", "H120": "Cl111 1.28"}, "bader_charges_e": {"Cl111": -0.3, "H120": 0.3}, "homo_lumo_gap_eV": {"r²SCAN+rVV10": 7.8, "HSE06-D3(BJ)": 8.31}}]}, "structures": {"about": "Positions in Å of the reacting groups and the atoms that hold them, with the vacuum along +z. The slab is periodic in its plane, so two bonded atoms may be printed a cell apart. The minima and saddles are r²SCAN+rVV10's.", "the path's start": "O98 1.12 11.18 13.71; Ta110 1.47 11.04 15.57; Cl111 -0.44 12.66 15.82; Cl112 1.07 10.43 17.81; O113 2.66 12.51 15.69; O116 2.76 9.74 15.34; O119 -0.25 9.57 15.31; H120 -0.95 9.79 14.67; H121 -0.68 9.37 16.15", "the saddle": "O98 1.24 11.15 13.87; Ta110 2.01 10.89 15.62; Cl111 -1.79 12.65 16.29; Cl112 2.51 10.68 17.92; O113 2.69 12.65 15.59; O116 3.01 9.42 15.15; O119 0.14 10.53 16.15; H120 -0.90 11.63 16.08; H121 0.06 10.24 17.06", "the path's end": "O98 1.20 11.15 13.86; Ta110 1.95 10.90 15.62; Cl111 -2.46 11.90 15.77; Cl112 2.44 10.73 17.93; O113 2.64 12.66 15.58; O116 2.98 9.44 15.17; O119 0.09 10.55 16.14; H120 -1.25 11.29 15.81; H121 -0.01 10.31 17.07"}, "notes_on_the_results": {"doubts": ["At the saddle none of the step's own bonds is clearly forming or breaking: each is either well beyond a bond's length or little changed by the unstable mode, in which Cl111 moves most. So it's either a very loose saddle or that of another motion on the way, such as a group's turning. Values that rest on it are this path's, and a better path may lie lower."]}, "run_times": ["search for the lowest product with the learned potential PET-MAD and D3(BJ), 4 runs (118 to 121 atoms): 311 to 612 s each on 16 vCPUs (AMD EPYC, Intel Xeon).", "first guesses at the step's saddles with the learned potential PET-MAD and D3(BJ), 4 runs (118 to 121 atoms): 310 to 656 s each on 16 vCPUs (AMD EPYC, Intel Xeon).", "relaxations with a learned potential, and not DFT, 5 runs (116 to 121 atoms): 32 to 79 s each on one shared H100.", "checks of the proposed structures with the learned potential PET-MAD and D3(BJ), 5 runs (118 to 121 atoms): 32 to 253 s each on 8 vCPUs (AMD EPYC, Intel Xeon).", "search for the step's paths with the learned potential PET-MAD and D3(BJ) (121 atoms): 5,558 s on 16 vCPUs (Intel Xeon).", "searches for saddles and their ends with a learned potential, and not DFT, 3 runs (121 atoms): 57 to 584 s each on one shared H100.", "single points of a molecule or a capped cluster in HSE06-D3(BJ), ωB97M-V, r²SCAN+rVV10, in a triple-zeta basis, in PySCF, 7 runs (2 to 18 atoms): 8 to 275 s each on 8 vCPUs (AMD EPYC, Intel Xeon)."]}